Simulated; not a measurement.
{"formula": "Mg3In2Se6", "space_group": "R3", "property": "infrared spectrum", "method": {"name": "r²SCAN+rVV10, from the harmonic vibrations at Γ and the Born charges, with the response to a field in r²SCAN", "program": "dft", "known_error": "In our tests of r²SCAN on 200 measured infrared and Raman lines of 41 crystals, half of the frequencies were within 1.6% and nine in ten within 7%, soft ones worst, but no intensity was compared with a measurement."}, "notes": ["By symmetry, the optical modes are 10A + 10E, seen in both Raman and infrared spectra.", "Only a few kinds of bond are examined in naming a mode's motion, so it may also stretch others.", "The lines are at their harmonic, transverse frequencies. Stability away from Γ wasn't calculated. Intensities are areas, averaged over directions and for a mole of the formula as it's written. A relative one has the largest as 100. Brackets give the direction of the field that is absorbed. Only the main shares of the kinetic energy are given.", "The remaining notes are on the crystal's structure and ground state.", "The gap in r²SCAN+rVV10 is typically 20 to 30% too narrow, by our tests."], "caution": "Some of these results are doubtful; see the notes after them.", "values": {"infrared_active_lines": 20, "strongest_line_cm-1": 201, "its_intensity_km_per_mol": 426, "total_intensity_km_per_mol": 2557, "highest_polar_longitudinal_frequency_cm-1": 341, "lines": [{"frequency_cm-1": 46, "symmetry": "E (⊥ c)", "relative_intensity": 0, "raman_active": true, "kinetic_energy": "Se 65%, In 21%"}, {"frequency_cm-1": 51, "symmetry": "A (∥ c)", "relative_intensity": 3, "raman_active": true, "kinetic_energy": "Se 54%, In 41%"}, {"frequency_cm-1": 63, "symmetry": "A (∥ c)", "relative_intensity": 4, "raman_active": true, "kinetic_energy": "Se 59%, In 36%"}, {"frequency_cm-1": 71, "symmetry": "E (⊥ c)", "relative_intensity": 0, "raman_active": true, "kinetic_energy": "Se 68%, Mg 17%, In 15%"}, {"frequency_cm-1": 83, "symmetry": "E (⊥ c)", "relative_intensity": 3, "raman_active": true, "kinetic_energy": "Se 54%, In 44%"}, {"frequency_cm-1": 112, "symmetry": "E (⊥ c)", "relative_intensity": 1, "raman_active": true, "kinetic_energy": "Se 76%, Mg 22%"}, {"frequency_cm-1": 117, "symmetry": "A (∥ c)", "relative_intensity": 0, "raman_active": true, "kinetic_energy": "Se 94%"}, {"frequency_cm-1": 163, "symmetry": "E (⊥ c)", "relative_intensity": 1, "raman_active": true, "kinetic_energy": "Se 94%"}, {"frequency_cm-1": 168, "symmetry": "A (∥ c)", "relative_intensity": 9, "raman_active": true, "kinetic_energy": "Se 84%"}, {"frequency_cm-1": 185, "symmetry": "A (∥ c)", "relative_intensity": 0, "raman_active": true, "kinetic_energy": "Se 89%", "motion": "stretches In–Se"}, {"frequency_cm-1": 190, "symmetry": "A (∥ c)", "relative_intensity": 34, "raman_active": true, "kinetic_energy": "Se 73%, In 27%", "motion": "stretches In–Se"}, {"frequency_cm-1": 200, "symmetry": "A (∥ c)", "relative_intensity": 31, "raman_active": true, "kinetic_energy": "Se 67%, In 33%", "motion": "stretches In–Se"}, {"frequency_cm-1": 201, "symmetry": "E (⊥ c)", "relative_intensity": 100, "raman_active": true, "kinetic_energy": "Se 54%, In 46%", "motion": "stretches In–Se"}, {"frequency_cm-1": 211, "symmetry": "E (⊥ c)", "relative_intensity": 24, "raman_active": true, "kinetic_energy": "Se 64%, In 36%", "motion": "stretches In–Se"}, {"frequency_cm-1": 251, "symmetry": "E (⊥ c)", "relative_intensity": 72, "raman_active": true, "kinetic_energy": "Mg 78%, Se 21%", "motion": "stretches Mg–Se"}, {"frequency_cm-1": 258, "symmetry": "A (∥ c)", "relative_intensity": 58, "raman_active": true, "kinetic_energy": "Mg 92%", "motion": "stretches Mg–Se"}, {"frequency_cm-1": 268, "symmetry": "E (⊥ c)", "relative_intensity": 82, "raman_active": true, "kinetic_energy": "Mg 77%, Se 23%", "motion": "stretches Mg–Se"}, {"frequency_cm-1": 273, "symmetry": "A (∥ c)", "relative_intensity": 60, "raman_active": true, "kinetic_energy": "Mg 92%", "motion": "stretches Mg–Se"}, {"frequency_cm-1": 325, "symmetry": "E (⊥ c)", "relative_intensity": 99, "raman_active": true, "kinetic_energy": "Mg 79%, Se 21%", "motion": "stretches Mg–Se"}, {"frequency_cm-1": 335, "symmetry": "A (∥ c)", "relative_intensity": 16, "raman_active": true, "kinetic_energy": "Mg 92%", "motion": "stretches Mg–Se"}]}, "structure": {"cell": {"a": 7.226, "c": 20.198}, "sites": [["Mg", "9b", 0.0021, 0.3171, 0], ["In", "3a", 0, 0, 0.1636], ["In", "3a", 0, 0, 0.4993], ["Se", "3a", 0, 0, 0.2941], ["Se", "3a", 0, 0, 0.6287], ["Se", "3a", 0, 0, 0.9525], ["Se", "9b", 0.0223, 0.3542, 0.4614]], "relaxed_in": "r²SCAN+rVV10", "starting_structure": "a calculated one, made by putting other elements into a structure from the Materials Project or the Crystallography Open Database and relaxing it with the learned potential PET-OMat"}, "ground_state": {"method": "r²SCAN+rVV10", "program": "dft", "energy_above_hull_meV_per_atom": 39, "magnetic_order": "none"}, "notes_on_the_results": {"notes": ["The second strongest line, at 325 cm⁻¹, is 99% as strong as the strongest, so a small error could make them change places.", "The Born charges, as means over directions and each element's atoms, are 1.90 for Mg, 2.74 for In and −1.87 for Se. A line's dipole needn't follow from the mean Born charges, since their principal values run from −2.54 to −0.98 for Se."]}, "run_times": {"this_property": ["r²SCAN+rVV10 finite-difference Γ-point phonons with their ground state (11 atoms, 4×4×4 k-mesh): 2.5 min on 16 vCPUs (AMD EPYC).", "r²SCAN DFPT permittivity and Born charges with their ground state (11 atoms, 4×4×4 k-mesh, further k-points of its own for the field's response): 4.0 min on 4 vCPUs (AMD EPYC).", "Together these used 56 vCPU-minutes."]}}